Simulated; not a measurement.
{"material": "amorphous SiO₂/largely crystalline HfO₂ with an oxide layer of 50% Sr and 50% Zr", "family": "dipole layers between amorphous silica and largely crystalline hafnia", "design": {"dopant": "Zr", "codopant": "Sr", "share": 50}, "added_cations_1e14_per_cm2": {"Sr": 3.63, "Zr": 3.63}, "method": "Learned potentials made this structure. NEP89 quenched the two films, and PET-MAD relaxed them, and then, with every mass set to 25 u, melted the middle of the stack at 5000 K, held it at 3200 K for 4.5 ps, cooled it to 1400 K in 9 ps and then to 100 K, and relaxed it. r²SCAN at 500 eV (PAW, Γ point, dipole correction) then relaxed it for up to 12 steps, towards 0.12 eV/Å. Atoms tagged 0 stayed where the potentials put them, and those tagged 2 moved as one body. The undoped stacks' and crystalline oxides' values were calculated beforehand in the DFT code, with the same PAW files. A threshold shift is the vacuum step of a blank, which is the same stack with a layer of HfO₂, less this stack's.", "check_against_measurements": "This method missed its check: for six elements, differences between mean shifts were 0.32 V off, where 0.25 was allowed and predicting no change gives 0.44. That supports a large change's direction, and not its size. The other quantities are unchecked. Measured with Sr alone, in other stacks: the most negative of five caps of unknown dose (Kirsch et al., Applied Physics Letters, 2008), whose shifts were 0.25 to 0.6 V in size (Sivasubramani et al., VLSI Symposium 2007). No measured shift was compared for Zr.", "limits": "There is no silicon channel, gate metal or fixed charge, and the layer was put at the interface by hand. The potentials have no explicit long-range electrostatics. PET-MAD's energies favour large dipoles more than r²SCAN's do, so it probably exaggerates differences between layers. The slab's free faces can set its gap. The melt's height is fixed by an assumed volume for each oxide, which the added thickness mostly repeats.", "note": "This is one small glass. Its step scatters from glass to glass by 0.6 to 1.2 V, depending on the layer, so only the mean of many is a prediction. A state's shares are as the DFT code divides it among the atoms, and another division would give other shares.", "zero_of_the_shifts": "The blank only adds HfO₂ to HfO₂, which should shift nothing, yet its vacuum step lies 0.26 ± 0.05 V from that of the stack with no layer, for an unknown cause. So the zero of these shifts is unsure by about that much, and those from the blank were mostly more negative than the measured ones.", "threshold_shift_of_all_cells_V": {"mean": -0.602, "standard_error": 0.078, "cells": 128, "mean_from_the_stack_with_no_layer": -0.338}, "r2SCAN": {"vacuum_step_hafnia_less_silica_eV": -0.357, "slab_gap_eV": 4.26, "highest_filled_state_shares": {"Si": 0.0, "O": 0.94, "Hf": 0.02, "Sr": 0.0, "Zr": 0.03}, "lowest_empty_state_shares": {"Si": 0.22, "O": 0.65, "Hf": 0.03, "Sr": 0.04, "Zr": 0.06}, "threshold_shift_V": -1.56, "largest_force_left_eV_per_angstrom": 0.39, "dopants": {"Sr": {"effective_coordination_number": 5.09, "oxygen_bond_angstrom": 2.54, "share_of_its_oxygens_on_Si": 0.44, "share_of_its_oxygens_on_Hf": 0.5}, "Zr": {"effective_coordination_number": 5.43, "oxygen_bond_angstrom": 2.088, "share_of_its_oxygens_on_Si": 0.3, "share_of_its_oxygens_on_Hf": 0.6}}, "Si_O_Si_bridges": 44, "oxygens_on_one_Si": 8, "O_O_bonds": 0}, "structure_from_the_learned_potentials": {"cell_angstrom": [10.5, 10.5, 29.0], "elements": "Si Si O O Si O Si O O O O O Si O O O Si O O O O Si O O Si O O O O O Si O O O O O O Si O O Si O O O Si O O O O O O Si O Si O O O Si O Si Si O Si Si Si Si Si O Si O Si O O O O Hf O Hf O O Hf O O Hf Hf Hf O Hf Hf O Hf O O O O O O O O Hf Hf O O O Hf Hf O Hf O O O O O Hf O O Hf Hf O O O Hf O O O O O Hf O O O Hf Hf O O O O Hf Hf Hf O O O O O Sr O Sr O O Zr Zr O Zr O Sr Zr O O O O Sr O O", "tags": "11101100101010010100111100111001100011101110011100100000011110100000011022212222111112112111122221212221221222112112221111211121112221221121212111111111111111111111", "positions_angstrom": [[10.051, 7.747, 11.59], [0.738, 6.712, 14.012], [9.603, 7.508, 10.036], [8.092, 8.083, 7.74], [0.946, 3.111, 9.71], [8.606, 7.644, 12.366], [3.524, 4.917, 7.766], [3.116, 3.634, 6.821], [2.141, 10.123, 10.606], [4.098, 6.416, 5.274], [4.3, 3.477, 11.481], [0.769, 2.7, 5.845], [1.828, 9.63, 12.149], [2.774, 8.664, 6.244], [2.64, 6.227, 7.407], [7.612, 1.138, 9.613], [5.498, 5.743, 5.906], [1.891, 3.674, 10.909], [1.29, 6.825, 5.318], [4.812, 10.078, 5.838], [4.165, 8.445, 10.251], [3.227, 4.552, 10.845], [0.259, 5.269, 14.545], [4.381, 0.62, 10.776], [6.309, 0.128, 6.032], [5.06, 5.32, 7.412], [5.392, 7.072, 12.256], [3.205, 6.048, 11.37], [3.523, 4.562, 9.281], [6.863, 2.955, 7.475], [2.055, 2.389, 6.801], [5.303, 2.367, 9.256], [2.928, 8.436, 12.473], [10.346, 6.828, 7.659], [1.585, 2.335, 8.359], [8.13, 5.674, 8.753], [8.687, 1.498, 12.06], [7.727, 2.049, 10.923], [6.309, 2.146, 11.715], [6.619, 6.899, 5.85], [9.95, 2.54, 12.137], [0.088, 2.12, 10.677], [8.028, 3.515, 10.145], [3.594, 10.123, 8.273], [2.75, 7.057, 6.013], [0.528, 6.681, 12.356], [10.5, 4.471, 9.51], [7.934, 6.358, 14.496], [6.418, 1.572, 5.273], [9.166, 7.465, 5.418], [9.35, 4.004, 12.439], [3.431, 10.082, 6.666], [10.021, 4.987, 5.908], [7.791, 7.989, 6.133], [2.642, 0.963, 6.303], [6.151, 4.342, 5.299], [6.517, 0.387, 7.617], [4.013, 7.497, 11.633], [0.271, 9.158, 11.906], [3.591, 9.929, 9.906], [4.942, 2.129, 10.815], [9.66, 3.036, 7.828], [8.986, 4.186, 8.977], [9.029, 7.041, 8.579], [10.364, 6.546, 6.048], [6.956, 3.012, 5.842], [6.589, 1.735, 8.502], [8.534, 3.008, 5.446], [9.867, 3.431, 6.253], [0.09, 2.246, 13.599], [8.573, 7.751, 14.015], [7.341, 9.453, 5.58], [5.874, 7.326, 23.721], [8.266, 9.075, 21.714], [3.066, 0.325, 23.669], [2.806, 2.03, 19.625], [5.544, 2.076, 21.91], [9.683, 0.322, 22.199], [5.873, 0.326, 23.721], [3.016, 9.077, 21.712], [8.0, 5.533, 19.665], [4.107, 3.834, 20.066], [9.424, 3.912, 19.985], [8.04, 9.084, 19.648], [5.453, 7.286, 18.259], [7.017, 9.075, 23.299], [1.392, 8.825, 17.888], [5.446, 3.732, 18.414], [4.432, 7.326, 22.194], [5.82, 7.005, 16.295], [0.175, 7.313, 18.503], [1.654, 0.427, 19.33], [6.687, 9.094, 18.037], [5.544, 5.575, 21.909], [3.016, 2.077, 21.712], [0.624, 0.322, 23.725], [3.016, 5.579, 21.712], [6.705, 2.097, 18.095], [8.314, 3.826, 23.673], [2.712, 5.518, 19.537], [1.769, 5.573, 23.299], [5.873, 3.827, 23.723], [0.294, 9.074, 21.911], [4.121, 2.039, 18.102], [7.018, 5.575, 23.3], [1.769, 2.073, 23.299], [6.89, 7.304, 19.761], [7.018, 2.074, 23.3], [0.624, 3.824, 23.727], [3.064, 3.825, 23.668], [4.131, 7.35, 19.999], [8.7, 4.182, 16.509], [8.265, 2.077, 21.715], [10.388, 3.998, 17.91], [10.129, 7.836, 14.536], [3.065, 7.326, 23.67], [9.681, 7.323, 22.2], [4.432, 3.826, 22.195], [7.336, 3.902, 14.352], [4.073, 5.572, 18.097], [1.654, 3.623, 19.176], [6.927, 5.272, 15.989], [0.293, 5.573, 21.913], [4.146, 0.258, 20.04], [9.338, 5.805, 18.176], [9.428, 7.428, 20.126], [0.293, 2.074, 21.914], [2.78, 9.05, 19.514], [1.627, 7.278, 19.903], [9.148, 0.487, 16.328], [0.625, 7.323, 23.724], [1.77, 9.072, 23.298], [9.681, 3.823, 22.2], [3.234, 2.668, 14.731], [8.314, 7.326, 23.674], [8.315, 0.324, 23.672], [6.89, 0.331, 19.823], [5.47, 0.384, 18.337], [4.433, 0.327, 22.196], [8.158, 2.064, 19.586], [5.544, 9.076, 21.909], [9.411, 0.202, 19.985], [8.265, 5.578, 21.714], [7.754, 9.027, 14.481], [0.647, 3.197, 16.1], [2.935, 8.971, 15.738], [4.136, 9.057, 17.982], [5.611, 2.207, 14.753], [5.956, 0.288, 16.249], [2.143, 6.964, 14.722], [1.619, 1.683, 14.864], [0.079, 0.175, 17.822], [1.96, 0.12, 13.424], [9.455, 3.825, 14.664], [6.674, 5.432, 18.075], [2.825, 4.86, 15.915], [7.678, 9.754, 16.299], [6.892, 3.784, 19.916], [9.266, 8.915, 17.912], [5.382, 4.028, 16.314], [1.562, 0.455, 16.408], [7.148, 5.426, 12.277], [9.782, 2.076, 18.293], [1.324, 5.696, 17.854]]}, "structure_after_r2SCAN": {"cell_angstrom": [10.5, 10.5, 29.0], "elements": "Si Si O O Si O Si O O O O O Si O O O Si O O O O Si O O Si O O O O O Si O O O O O O Si O O Si O O O Si O O O O O O Si O Si O O O Si O Si Si O Si Si Si Si Si O Si O Si O O O O Hf O Hf O O Hf O O Hf Hf Hf O Hf Hf O Hf O O O O O O O O Hf Hf O O O Hf Hf O Hf O O O O O Hf O O Hf Hf O O O Hf O O O O O Hf O O O Hf Hf O O O O Hf Hf Hf O O O O O Sr O Sr O O Zr Zr O Zr O Sr Zr O O O O Sr O O", "tags": "11101100101010010100111100111001100011101110011100100000011110100000011022212222111112112111122221212221221222112112221111211121112221221121212111111111111111111111", "positions_angstrom": [[10.208, 7.483, 11.542], [1.155, 6.372, 13.77], [9.632, 7.446, 10.022], [8.092, 8.083, 7.74], [0.955, 3.104, 9.712], [8.875, 7.148, 12.428], [3.524, 4.917, 7.766], [3.116, 3.634, 6.821], [2.138, 10.003, 10.566], [4.098, 6.416, 5.274], [4.299, 3.403, 11.469], [0.769, 2.7, 5.845], [1.842, 9.482, 12.101], [2.774, 8.664, 6.244], [2.64, 6.227, 7.407], [7.638, 1.132, 9.572], [5.498, 5.743, 5.906], [1.894, 3.685, 10.909], [1.29, 6.825, 5.318], [4.812, 10.078, 5.838], [4.232, 8.401, 10.205], [3.264, 4.503, 10.832], [0.663, 4.93, 14.29], [4.363, 0.564, 10.772], [6.309, 0.128, 6.032], [5.06, 5.32, 7.412], [5.524, 7.08, 12.203], [3.378, 5.988, 11.345], [3.526, 4.505, 9.262], [6.863, 2.955, 7.475], [2.055, 2.389, 6.801], [5.29, 2.322, 9.254], [3.0, 8.353, 12.418], [10.346, 6.828, 7.659], [1.585, 2.335, 8.359], [8.13, 5.674, 8.753], [8.708, 1.386, 11.994], [7.742, 2.008, 10.902], [6.324, 2.079, 11.682], [6.619, 6.899, 5.85], [9.973, 2.418, 12.108], [0.127, 2.064, 10.642], [8.03, 3.492, 10.138], [3.594, 10.123, 8.273], [2.75, 7.057, 6.013], [0.83, 6.449, 12.131], [10.494, 4.456, 9.521], [8.552, 5.882, 14.685], [6.418, 1.572, 5.273], [9.166, 7.465, 5.418], [9.344, 3.877, 12.397], [3.431, 10.082, 6.666], [10.021, 4.987, 5.908], [7.791, 7.989, 6.133], [2.642, 0.963, 6.303], [6.151, 4.342, 5.299], [6.517, 0.387, 7.617], [4.13, 7.461, 11.599], [0.315, 8.931, 11.893], [3.603, 9.868, 9.893], [4.943, 2.06, 10.814], [9.66, 3.036, 7.828], [8.983, 4.182, 8.981], [9.029, 7.041, 8.579], [10.364, 6.546, 6.048], [6.956, 3.012, 5.842], [6.589, 1.735, 8.502], [8.534, 3.008, 5.446], [9.867, 3.431, 6.253], [0.115, 2.124, 13.547], [9.009, 7.309, 14.073], [7.341, 9.453, 5.58], [5.768, 6.898, 23.621], [8.161, 8.647, 21.614], [2.961, -0.102, 23.568], [2.685, 1.61, 19.524], [5.44, 1.648, 21.81], [9.578, -0.106, 22.099], [5.768, -0.102, 23.621], [2.911, 8.649, 21.612], [7.921, 5.111, 19.583], [4.015, 3.448, 19.952], [9.331, 3.494, 19.892], [7.92, 8.664, 19.583], [5.381, 6.881, 18.262], [6.912, 8.647, 23.198], [1.197, 8.437, 17.786], [5.346, 3.341, 18.316], [4.326, 6.898, 22.094], [6.293, 6.873, 16.291], [0.056, 6.879, 18.42], [1.552, 0.015, 19.214], [6.453, 8.708, 18.136], [5.44, 5.147, 21.809], [2.91, 1.649, 21.612], [0.519, -0.105, 23.624], [2.91, 5.151, 21.612], [6.571, 1.696, 17.92], [8.209, 3.399, 23.573], [2.635, 5.134, 19.434], [1.664, 5.145, 23.199], [5.768, 3.399, 23.623], [0.189, 8.646, 21.811], [3.997, 1.656, 17.99], [6.913, 5.147, 23.2], [1.664, 1.646, 23.199], [6.779, 6.869, 19.742], [6.913, 1.647, 23.2], [0.518, 3.396, 23.627], [2.959, 3.398, 23.567], [4.046, 6.916, 19.915], [8.658, 3.698, 16.392], [8.16, 1.649, 21.615], [10.334, 3.584, 17.852], [10.602, 7.511, 14.413], [2.96, 6.898, 23.57], [9.576, 6.896, 22.1], [4.327, 3.399, 22.095], [7.241, 3.808, 14.247], [3.984, 5.221, 17.965], [1.56, 3.218, 19.101], [7.027, 4.938, 15.98], [0.188, 5.146, 21.812], [4.04, -0.161, 19.925], [9.218, 5.364, 18.045], [9.315, 6.953, 20.042], [0.188, 1.646, 21.814], [2.634, 8.665, 19.404], [1.533, 6.885, 19.806], [8.722, -0.107, 16.479], [0.52, 6.896, 23.624], [1.665, 8.644, 23.198], [9.576, 3.395, 22.1], [3.273, 2.248, 14.794], [8.21, 6.898, 23.574], [8.21, -0.104, 23.572], [6.799, -0.014, 19.74], [5.353, 0.006, 18.253], [4.328, -0.101, 22.096], [8.042, 1.646, 19.453], [5.439, 8.649, 21.808], [9.316, -0.25, 19.842], [8.16, 5.15, 21.614], [8.047, 8.481, 14.474], [0.631, 2.98, 16.014], [2.708, 8.693, 15.684], [3.95, 8.581, 17.867], [5.71, 1.857, 14.894], [5.714, -0.312, 16.16], [2.572, 6.591, 14.464], [1.564, 1.427, 14.849], [-0.181, -0.289, 17.729], [1.915, -0.05, 13.377], [9.543, 3.806, 14.571], [6.55, 5.054, 18.044], [2.844, 4.497, 15.814], [7.354, 9.019, 16.258], [6.805, 3.337, 19.791], [9.068, 8.33, 17.855], [5.389, 3.762, 16.243], [1.246, 0.119, 16.29], [7.12, 5.284, 12.269], [9.686, 1.67, 18.172], [1.242, 5.298, 17.775]]}, "run_times": ["melt and quench of 2 cells with the learned potential PET-MAD, 64 runs (164 atoms): 3,184 to 4,962 s each on 4 vCPUs (AMD EPYC, Intel Xeon).", "r²SCAN relaxation, 128 runs (164 atoms): 120 to 1,260 s each on 16 vCPUs (AMD EPYC, Intel Xeon).", "HSE06 single point, 4 runs (164 atoms): 461 to 1,024 s each on 16 vCPUs (AMD EPYC, Intel Xeon)."]}